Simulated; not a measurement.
{"formula": "SrPd12", "space_group": "I4/mmm", "property": "electric field gradients and quadrupole couplings", "method": {"name": "r²SCAN", "program": "our DFT code", "known_error": "In our tests on 74 crystals, 83 quadrupole couplings of various elements lay typically 10% from the measured ones, and within 25% four times in five, though small ones can be far off."}, "notes": ["The gradients are for atoms at rest. Vzz is the tensor's principal value of largest size. A coupling is the size of eQVzz/h, for the isotope's tabulated quadrupole moment Q (Stone, IAEA, INDC(NDS)-0833, 2021). A site's number counts its element's sites in the structure's order."], "caution": "Some of these results are doubtful; see the notes after them.", "structure": {"cell": {"a": 9.097, "c": 5.232}, "sites": [["Sr", "2a", 0, 0, 0], ["Pd", "8f", 0.25, 0.25, 0.25], ["Pd", "8i", 0.3544, 0, 0], ["Pd", "8j", 0.2769, 0.5, 0]], "relaxed_in": "r²SCAN", "starting_structure": "a calculated one from the Alexandria database"}, "values": {"sites": {"Sr": {"Vzz_1e21_V_per_m2": 0.41, "asymmetry": 0.0, "isotope": "87Sr", "quadrupole_coupling_size_MHz": 3.05, "highest_NQR_line_MHz": 0.509}, "Pd1": {"Vzz_1e21_V_per_m2": -2.57, "asymmetry": 0.77, "Vzz_axis": "at right angles to c", "isotope": "105Pd", "quadrupole_coupling_size_MHz": 40.9, "highest_NQR_line_MHz": 11.3}, "Pd2": {"Vzz_1e21_V_per_m2": -1.68, "asymmetry": 0.83, "Vzz_axis": "along c", "isotope": "105Pd", "quadrupole_coupling_size_MHz": 26.8, "highest_NQR_line_MHz": 7.29}, "Pd3": {"Vzz_1e21_V_per_m2": -1.49, "asymmetry": 0.69, "Vzz_axis": "at right angles to c", "isotope": "105Pd", "quadrupole_coupling_size_MHz": 23.8, "highest_NQR_line_MHz": 6.62}}}, "ground_state": {"method": "r²SCAN", "program": "our DFT code", "energy_above_hull_meV_per_atom": 42, "magnetic_order": "none", "kind_of_order_is_decided_in_this_method": false}, "notes_on_the_results": {"notes": ["By Löwdin's projections, Pd1's d orbitals hold 9.25 electrons, and dxy + dx²−y² − (dxz + dyz)/2 − dz² is −0.03, with z along the axis of Vzz; Pd2's d orbitals hold 9.37 electrons, and dxy + dx²−y² − (dxz + dyz)/2 − dz² is −0.04, with z along the axis of Vzz; Pd3's d orbitals hold 9.31 electrons, and dxy + dx²−y² − (dxz + dyz)/2 − dz² is −0.11, with z along the axis of Vzz. These counts move charge from anions to cations, so they compare only between sites with like neighbours, and to about 0.03 electron. A positive imbalance makes Vzz more positive, but uneven p orbitals, which aren't counted, often outweigh it.", "The gradient at Pd1, Pd2 and Pd3 is what is left of large parts that cancel. In our repeats of gradients over 0.3 × 10²¹ V/m² that passed our other checks, our DFT code's and VASP's sizes differed by over a quarter at 3 of 36 sites of Pd and 12 of 55 of Pt.", "At Sr, a coarser mesh of k-points may change the gradient by up to a quarter, or by 0.04 × 10²¹ V/m² where it is small.", "Where the asymmetry is near 1, Vzz's sign and axis say little.", "The remaining notes are on the crystal's structure and ground state.", "The magnetic order is undecided, since the lowest states are too close to rank with confidence."]}, "run_times": {"this_property": ["Our DFT code, r²SCAN single point with electric field gradients (13 atoms, 864 k-points): 17 s on 16 vCPUs (Intel Xeon).", "Our DFT code, r²SCAN single point with electric field gradients (13 atoms, 384 k-points): 38 s on 4 vCPUs (Intel Xeon).", "Our DFT code, r²SCAN single point (13 atoms, 384 k-points): 44 s on 4 vCPUs (Intel Xeon).", "Together these used 10 vCPU-minutes."]}}